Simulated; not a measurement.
{"formula": "Rb2TiCl6", "space_group": "Fm-3m", "property": "spin–orbit splittings at the band edges", "method": {"name": "r²SCAN with spin–orbit coupling", "program": "dft", "known_error": "In our tests on 11 semiconductors with no atom heavier than tellurium, r²SCAN's split-off energies were typically 5% under the measured ones (in Carrier and Wei, arXiv:cond-mat/0403409), while its gaps are usually too narrow, and its spin splittings have had only one test against measurement (Sakano et al., arXiv:1205.3005)."}, "notes": ["The bands, and so the gap, were made self-consistent with spin–orbit coupling, with no atom moved.", "The crystal has an inversion, which with time reversal keeps every level twofold, so no band's spins are split.", "The remaining notes are on the crystal's structure and ground state.", "The gap of a halide in r²SCAN+rVV10 is typically 25 to 35% too narrow, by our tests."], "values": {"r²SCAN_gap_without_the_coupling_eV": 2.41, "r²SCAN_gap_with_the_coupling_eV": 2.39, "valence_top_at": "Γ", "conduction_bottom_at": "X", "valence_spin_splitting_meV": 0, "valence_spin_splitting_coefficient_α_eV_Å": 0, "conduction_spin_splitting_meV": 0, "conduction_spin_splitting_coefficient_α_eV_Å": 0}, "structure": {"cell": {"a": 9.847}, "sites": [["Rb", "8c", 0.25, 0.25, 0.25], ["Ti", "4a", 0, 0, 0], ["Cl", "24e", 0.2384, 0, 0]], "relaxed_in": "r²SCAN+rVV10", "starting_structure": "a measured one from the Crystallography Open Database"}, "ground_state": {"method": "r²SCAN+rVV10", "program": "dft", "energy_above_hull_meV_per_atom": 0, "magnetic_order": "none"}, "notes_on_the_results": {"notes": ["Without the coupling, the valence edge at Γ is a threefold level. With it, the second pair of levels there lies under 1 meV lower than the first, and the third 67 meV lower. The closest fit to one threefold level has a split-off energy of 67 meV. That doesn't count as a value, since without the coupling another level lies only 268 meV beyond it, and may be among those pairs.", "Without the coupling, the conduction edge isn't a threefold level that lies clear of the other bands, so it gets no split-off energy."]}, "run_times": {"this_property": ["r²SCAN single point, 2 runs (9 atoms): 6 s (6×6×6 k-mesh) and 7 s (4×4×4 k-mesh) on 4 vCPUs (AMD EPYC).", "r²SCAN single point with band energies, 2 runs (9 atoms, 4×4×4 k-mesh): 8 s (bands at 5 k-points) and 10 s (bands at 20 k-points) on 4 vCPUs (AMD EPYC).", "r²SCAN+SOC single point with band energies (9 atoms, 4×4×4 k-mesh, with a search for the band edges over many further k-points): 8 s on 16 vCPUs (AMD EPYC).", "Together these used 4.2 vCPU-minutes."]}}